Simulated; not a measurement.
{"formula": "CaMn(BO3)2", "space_group": "R-3", "property": "effective masses", "method": {"name": "r²SCAN+U without spin–orbit coupling or phonons, as the bare bands' conductivity masses, averaged over each edge's carriers at 300 K", "program": "The DFT code and BoltzTraP2 26.3.1"}, "notes": ["A carrier's mass is the harmonic mean over directions.", "The distance to the next band is the least at one k-point, among the states within 0.1 eV of the edge.", "The moments are held in their order, which a real crystal may have lost at 300 K. Another order, even of nearly the same energy, can halve or double a heavy mass.", "Values are capped at 50 mₑ. A heavier mass is only rough, and the interpolation's noise can make it far too light.", "These masses can depend strongly on the U, and with the same U two codes differed by a quarter in one of our tests. Real carriers in such a crystal may hop as small polarons, which are left out.", "The remaining notes are on the crystal's structure and ground state.", "In our tests on oxides, the gap in r²SCAN with a U missed measured ones by 0.5 eV on average, and was about as often too wide as too narrow.", "r²SCAN+U can choose the wrong magnetic order, or give one to a crystal that really has none."], "caution": "Some of these results are doubtful; see the notes after them.", "structure": {"cell": {"a": 4.718, "c": 15.636}, "sites": [["Ca", "3a", 0, 0, 0], ["Mn", "3b", 0, 0, 0.5], ["B", "6c", 0, 0, 0.2333], ["O", "18f", 0.0226, 0.4005, 0.9044]], "relaxed_in": "r²SCAN+U (U = 1.7 eV on Mn)", "starting_structure": "a calculated one from the Open Quantum Materials Database"}, "values": {"electron_mass_mₑ": 9.6, "electron_masses_by_direction_mₑ": {"in the ab plane": 6.4, "along c": "over 50"}, "electron_density_of_states_mass_mₑ": 18, "effective_density_of_conduction_states_at_300_K_per_cm3": 1.9e+21, "distance_to_the_next_conduction_band_of_its_spin_eV": 0.08, "hole_mass_mₑ": 4.5, "hole_masses_by_direction_mₑ": {"in the ab plane": 3.1, "along c": 42}, "hole_density_of_states_mass_mₑ": 12, "effective_density_of_valence_states_at_300_K_per_cm3": 1e+21, "distance_to_the_next_valence_band_of_its_spin_eV": 0.01}, "ground_state": {"method": "r²SCAN+U", "program": "dft", "energy_above_hull_meV_per_atom": 11, "magnetic_order": "antiferromagnetic"}, "notes_on_the_results": {"notes": ["Electrons: 6.42 mₑ in the ab plane and 1500 along c, with a harmonic mean of 9.60. Their density-of-states mass, with all bands and valleys, is 17.7 mₑ. At the edge's own wavevector, the next band of its spin lies 0.36 eV higher. Among the states within 0.1 eV of the edge, that vertical distance falls to about 0.08 eV.", "The magnetic cell is twice as large as the crystal's primitive cell. That folds the bands, so the next band can be the same one, brought from another wavevector."], "on_the_method": {"known_error": "We have no test on magnets or on bands as narrow as its electrons' and holes', whose masses depend strongly on the functional and the U, and whose real carriers often hop as small polarons."}}, "run_times": {"this_property": ["r²SCAN+U single point with band energies, 6 runs (20 atoms, 256 k-points, spin-polarised): from 11 s (bands at 1 k-point) to 47 s (bands at 320 k-points) on 16 vCPUs (AMD EPYC), summing to 2.5 min.", "BoltzTraP2, band interpolation and Boltzmann transport (20 atoms, 14 bands, 400 irreducible k-points): 10 s on 4 vCPUs (AMD EPYC).", "Together these used 40 vCPU-minutes."]}}